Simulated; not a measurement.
{"formula": "Na2InAsTe4", "space_group": "P2/m", "property": "Bader charges", "method": {"name": "r²SCAN+rVV10, with Bader's analysis of the density", "program": "our DFT code", "known_error": "In our tests on over 100 crystals, our DFT code's and VASP's mean charges of an element differed by 0.01 e in the median, and by about 0.3 e at most, in perchlorates, where our DFT code's match a calculation with all the electrons."}, "notes": ["Sites are numbered by element in the order of the structure's list, and are given only where an element's atoms differ by 0.05 e or more.", "A Bader charge is not an oxidation state: in a salt it's usually smaller, and in an alloy it also counts how the atoms share the space.", "Our own script averages the atoms' charges, and gives any maximum of the density on a bond between two like atoms of a non-metal or metalloid to those atoms.", "The values leave out spin–orbit coupling.", "The remaining notes are on the crystal's structure and ground state.", "With spin–orbit coupling a gap in r²SCAN+rVV10 is usually too narrow, so it needn't be nearer the real one than the gap without."], "caution": "The crystal's structure or ground state is in some doubt; see the notes after the results.", "values": {"mean_charges_e": {"Na": 0.84, "In": 0.97, "As": 0.34, "Te": -0.75}, "charges_of_unlike_sites_e": {"Te1": -0.81, "Te2": -0.69}, "mean_basin_volumes_Å3": {"Na": 10.2, "In": 19.1, "As": 20.2, "Te": 42.8}}, "structure": {"cell": {"a": 7.261, "b": 4.236, "c": 7.904, "beta": 108.09}, "sites": [["Na", "1a", 0, 0, 0], ["Na", "1e", 0.5, 0.5, 0], ["In", "1f", 0, 0.5, 0.5], ["As", "1g", 0.5, 0, 0.5], ["Te", "2m", 0.2458, 0, 0.7224], ["Te", "2n", 0.2666, 0.5, 0.2807]], "relaxed_in": "r²SCAN+rVV10", "starting_structure": "a calculated one from the Alexandria database"}, "ground_state": {"method": "r²SCAN+rVV10", "program": "our DFT code", "energy_above_hull_meV_per_atom": 44, "magnetic_order": "none"}, "notes_on_the_results": {"notes": ["The remaining notes are on the crystal's structure and ground state.", "In r²SCAN+rVV10, a gap as narrow as this crystal's is often half the real one, or less."]}, "run_times": {"this_property": ["Our DFT code, r²SCAN+rVV10 single point with Bader charges (8 atoms, 168 k-points): 51 s on 4 vCPUs (Intel Xeon)."]}}